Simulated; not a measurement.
{"formula": "BaZn2Ga2", "space_group": "I4/mmm", "property": "Bader charges", "method": {"name": "r²SCAN, with Bader's analysis of the density", "program": "our DFT code", "known_error": "In our tests on over 100 crystals, our DFT code's and VASP's mean charges of an element differed by 0.01 e in the median, and by about 0.3 e at most, in perchlorates, where our DFT code's match a calculation with all the electrons."}, "notes": ["A Bader charge is not an oxidation state: in a salt it's usually smaller, and in an alloy it also counts how the atoms share the space.", "Our own script averages the atoms' charges, and gives any maximum of the density on a bond between two like atoms of a non-metal or metalloid to those atoms.", "Electrons between the atoms, as in an electride, count as an atom's unless the density has a maximum there."], "structure": {"cell": {"a": 4.5, "c": 10.816}, "sites": [["Ba", "2a", 0, 0, 0], ["Zn", "4d", 0, 0.5, 0.25], ["Ga", "4e", 0, 0, 0.3759]], "relaxed_in": "r²SCAN", "starting_structure": "a calculated one from the Open Quantum Materials Database"}, "values": {"mean_charges_e": {"Ba": 1.21, "Zn": -0.14, "Ga": -0.46}, "mean_basin_volumes_Å3": {"Ba": 26.1, "Zn": 19.1, "Ga": 22.6}}, "ground_state": {"method": "r²SCAN", "program": "our DFT code", "energy_above_hull_meV_per_atom": 20, "magnetic_order": "none"}, "run_times": {"this_property": ["Our DFT code, r²SCAN single point with Bader charges (5 atoms, 864 k-points): 22 s on 4 vCPUs (Intel Xeon)."]}}